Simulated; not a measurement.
{"formula": "CsRbGeO2Se", "space_group": "C2/m", "property": "relaxed structure and formation energy", "method": {"name": "r²SCAN+rVV10", "program": "dft"}, "notes": ["A learned potential took the relaxation's first steps, and DFT finished it. No distortion of lower symmetry was looked for, except any that an order of spins or orbitals brings, so the crystal may be unstable against one.", "The hull is built from a list of measured and predicted phases of these elements, in the same method. Most of those were relaxed by a learned potential and then loosely by DFT, which in a few left the potential's cell as it was.", "A label such as O1 counts that element's sites, in the structure's order.", "Our list of phases has no other structure of this formula, so none was compared.", "The gap in r²SCAN+rVV10 is typically 20 to 30% too narrow, by our tests."], "structure": {"cell": {"a": 13.163, "b": 6.822, "c": 8.582, "beta": 124.9}, "sites": [["Cs", "4i", 0.098, 0, 0.3095], ["Rb", "4i", 0.3666, 0, 0.2661], ["Ge", "4i", 0.392, 0, 0.8272], ["O", "4g", 0, 0.3148, 0], ["O", "4i", 0.3875, 0, 0.6235], ["Se", "4i", 0.2042, 0, 0.7881]], "relaxed_in": "r²SCAN+rVV10", "before_relaxation": {"source": "a calculated one from the Open Quantum Materials Database", "space_group": "C2/m", "cell": {"a": 13.316, "b": 6.832, "c": 8.829, "beta": 126.15}, "sites": [["Cs", "4i", 0.0964, 0, 0.313], ["Rb", "4i", 0.3626, 0, 0.255], ["Ge", "4i", 0.3915, 0, 0.8252], ["O", "4g", 0, 0.3118, 0], ["O", "4i", 0.3877, 0, 0.6257], ["Se", "4i", 0.201, 0, 0.7803]]}}, "values": {"formation_energy_eV_per_atom": -1.636, "energy_above_hull_meV_per_atom": 49, "cohesive_energy_eV_per_atom": 3.98, "band_gap_eV": 3.14, "gap_is_direct": false, "least_direct_gap_eV": 3.16, "density_g_per_cm3": 4.22, "volume_Å3_per_atom": 26.33, "magnetic_order": "none", "dimensions_of_bonding": 3, "is_polar": false, "nearest_neighbours_Å": {"Ge–O": 1.72, "Ge–Se": 2.3, "Rb–O": 2.81, "Cs–O": 3.07}, "neighbours": {"Cs": "5 O (2 at 3.07, 1 at 3.17 and 2 at 3.45 Å) and 2 Se at 3.50 and 3.57 Å", "Rb": "2 O at 2.81 and 2.92 Å (104° apart), 3 Se (1 at 3.37 and 2 at 3.50 Å) and 1 Rb at 3.51 Å", "Ge": "3 O (1 at 1.72 and 2 at 1.84 Å) and 1 Se at 2.30 Å [GeO₃Se tetrahedron, angles 86 to 116°]", "O1": "2 Ge at 1.84 Å (94° apart) and 2 Cs at 3.07 Å", "O2": "1 Ge at 1.72 Å, 2 Rb at 2.81 and 2.92 Å and 3 Cs (1 at 3.17 and 2 at 3.45 Å)", "Se": "1 Ge at 2.30 Å, 3 Rb (1 at 3.37 and 2 at 3.50 Å) and 2 Cs at 3.50 and 3.57 Å"}, "shortest_distances_of_other_pairs_Å": {"Ge–Ge": 2.69, "Cs–Ge": 3.63, "Rb–Ge": 3.7, "Cs–Rb": 3.76}, "lowest_mixture_of_other_formulas": [{"formula": "Rb2GeO3", "space_group": "Pnma", "share_of_atoms": 0.417, "formation_energy_eV_per_atom": -1.949, "structure_is_by_analogy": true}, {"formula": "Cs4GeSe4", "space_group": "P-43n", "share_of_atoms": 0.375, "formation_energy_eV_per_atom": -1.231, "structure_is_by_analogy": true}, {"formula": "Rb2Ge4O9", "space_group": "P-3c1", "share_of_atoms": 0.208, "formation_energy_eV_per_atom": -1.973, "structure_is_from": "the Materials Project"}], "energy_above_that_mixture_meV_per_atom": 49}, "notes_on_the_results": {"notes": ["Through its 3 O and 1 Se, Ge shares an edge with 1 Ge. That count leaves out Cs and Rb.", "The formation energy is relative to bcc Cs, bcc Rb, diamond Ge, O₂ molecules and trigonal Se.", "The Rb₂GeO₃ in the mixture lies 9 meV per atom below a measured form, which is in space group P2_1/c (COD 7222595).", "No moments survive from a start with parallel spins.", "The band gap is indirect, from a point near k = (0, 0.22, 0) to Γ. At their nearest, the two edges' k-points lie 0.20 Å⁻¹ apart. The least direct gap lies at Γ. Here k is in the reciprocal axes of the conventional cell."], "on_the_method": {"known_error": "On compounds with a large volume per atom in our tests, it missed measured formation enthalpies by 0.06 eV per atom and volumes by 1.7% on average. Its competing phases and elements may have used any of our builds. Put on one zero, their energies agreed within 0.13 meV per atom in nine of ten, but about one magnetic run in fifty ended in another state."}}, "run_times": {"relaxation_and_ground_state": ["The learned potential PET-MAD, first guess at the structure, which DFT may not use (12 atoms): 16 s on 4 vCPUs (Intel Xeon).", "r²SCAN+rVV10 single point (12 atoms, 30 k-points, spin-polarised): 21 s on 4 vCPUs (Intel Xeon).", "r²SCAN+rVV10 single point (12 atoms, 135 k-points): 11 s on 16 vCPUs (Intel Xeon).", "r²SCAN+rVV10 relaxation (12 atoms, 30 k-points, 6 steps): 13 s on 16 vCPUs (Intel Xeon).", "r²SCAN+rVV10 single point with band energies (12 atoms, 36 k-points, bands at 76 k-points): 11 s on 16 vCPUs (Intel Xeon).", "r²SCAN+rVV10 single point with band energies, 2 runs (12 atoms, 36 k-points): 17 s (bands at 15 k-points) and 21 s (bands at 13 k-points) on 4 vCPUs (Intel Xeon).", "Together these used 14 vCPU-minutes."]}}